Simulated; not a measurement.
{"material": "amorphous SiO₂/largely crystalline HfO₂ with an oxide layer of 50% La and 50% Sm", "family": "dipole layers between amorphous silica and largely crystalline hafnia", "design": {"dopant": "La", "codopant": "Sm", "share": 50}, "added_cations_1e14_per_cm2": {"La": 3.63, "Sm": 3.63}, "method": "Learned potentials made this structure. NEP89 quenched the two films, and PET-MAD relaxed them, and then, with every mass set to 25 u, melted the middle of the stack at 5000 K, held it at 3200 K for 4.5 ps, cooled it to 1400 K in 9 ps and then to 100 K, and relaxed it. r²SCAN in our DFT code at 500 eV (PAW, Γ point, dipole correction) then relaxed it for up to 12 steps, towards 0.12 eV/Å. Atoms tagged 0 stayed where the potentials put them, and those tagged 2 moved as one body. The undoped stacks' and crystalline oxides' values were calculated beforehand in our DFT code, with the same PAW files. A threshold shift is the vacuum step of a blank, which is the same stack with a layer of HfO₂, less this stack's. The learned potential is poor for open 4f shells, so it melted Y in place of Sm, and only the DFT relaxation tells the two apart. There Sm is trivalent, with its 4f electrons held in the core, so their levels are left out of the gap.", "check_against_measurements": "This method missed its check: for six elements, differences between mean shifts were 0.32 V off, where 0.25 was allowed and predicting no change gives 0.44. That supports a large change's direction, and not its size. The other quantities are unchecked. No measured shift was compared for Sm.", "limits": "There is no silicon channel, gate metal or fixed charge, and the layer was put at the interface by hand. The potentials have no explicit long-range electrostatics. PET-MAD's energies favour large dipoles more than r²SCAN's do, so it probably exaggerates differences between layers. The slab's free faces can set its gap. The melt's height is fixed by an assumed volume for each oxide, which the added thickness mostly repeats.", "note": "This is one small glass. Its step scatters from glass to glass by 0.6 to 1.2 V, depending on the layer, so only the mean of many is a prediction. A state's shares are as our DFT code divides it among the atoms, and another division would give other shares.", "caution": "Some of these results are doubtful; see the notes after them.", "zero_of_the_shifts": "The blank only adds HfO₂ to HfO₂, which should shift nothing, yet its vacuum step lies 0.26 ± 0.05 V from that of the stack with no layer, for an unknown cause. So the zero of these shifts is unsure by about that much, and those from the blank were mostly more negative than the measured ones.", "threshold_shift_of_all_cells_V": {"mean": -0.546, "standard_error": 0.072, "cells": 128, "mean_from_the_stack_with_no_layer": -0.282}, "r2SCAN": {"vacuum_step_hafnia_less_silica_eV": -0.786, "slab_gap_eV": 4.212, "highest_filled_state_shares": {"O": 0.95, "Si": 0.0, "Hf": 0.05, "La": 0.0, "Sm": 0.0}, "lowest_empty_state_shares": {"O": 0.4, "Si": 0.0, "Hf": 0.45, "La": 0.03, "Sm": 0.11}, "threshold_shift_V": -0.553, "largest_force_left_eV_per_angstrom": 0.085, "dopants": {"La": {"effective_coordination_number": 5.26, "oxygen_bond_angstrom": 2.411, "share_of_its_oxygens_on_Si": 0.63, "share_of_its_oxygens_on_Hf": 0.32}, "Sm": {"effective_coordination_number": 5.82, "oxygen_bond_angstrom": 2.341, "share_of_its_oxygens_on_Si": 0.58, "share_of_its_oxygens_on_Hf": 0.47}}, "Si_O_Si_bridges": 40, "oxygens_on_one_Si": 16, "O_O_bonds": 0}, "structure_from_the_learned_potentials": {"cell_angstrom": [10.5, 10.5, 30.0], "elements": "O Si O O O O Si O O O Si O O O Si O O Si O Si O Si O O O Si O Si Si O Si Si O O O O Si O O O O O Si O O O O O Si Si Si Si O O O O O O O O Si O O Si Si Si O O Si O Si O Hf O O O Hf Hf Hf O O O Hf Hf O O O Hf Hf O O Hf O O O O Hf O O Hf Hf Hf O O O O O O Hf O Hf O O O O O Hf O Hf Hf O Hf O Hf O O O O O O Hf O Hf O O O O O Hf Hf O O O O O O La La O O O O La O O O Sm O Sm La Sm O O Sm", "tags": "10101111011001011011101010001011110111000010000100101010010000010110110022222221112212211212111112211222112221112121212121212121221122121211121111111111111111111111", "positions_angstrom": [[9.843, 0.997, 18.791], [9.276, 6.598, 8.986], [0.536, 0.286, 12.448], [2.996, 5.014, 5.269], [7.053, 2.635, 11.32], [7.469, 8.123, 12.212], [10.404, 5.078, 12.748], [9.866, 8.541, 11.506], [1.563, 6.036, 7.0], [8.617, 6.454, 10.456], [0.704, 9.403, 11.594], [9.256, 2.443, 7.554], [2.486, 1.594, 8.994], [5.342, 9.402, 11.801], [8.118, 1.306, 7.443], [7.761, 0.092, 11.139], [3.72, 7.815, 16.377], [5.619, 5.34, 8.54], [2.968, 0.661, 11.434], [2.592, 0.241, 9.883], [10.402, 4.006, 13.915], [3.418, 9.474, 7.523], [2.409, 1.774, 13.669], [8.483, 7.932, 8.468], [6.778, 0.022, 13.59], [4.455, 5.193, 5.972], [5.246, 6.572, 5.61], [1.819, 4.564, 6.337], [4.251, 7.976, 14.822], [4.248, 5.209, 7.63], [1.708, 1.41, 12.304], [0.117, 3.178, 10.377], [1.307, 5.916, 12.768], [10.186, 4.483, 11.24], [0.328, 7.123, 8.933], [6.372, 4.956, 12.714], [6.881, 9.708, 12.19], [1.301, 2.574, 11.29], [0.644, 3.569, 8.841], [4.739, 2.2, 7.686], [10.146, 8.079, 6.559], [4.772, 8.794, 6.948], [8.838, 7.343, 11.786], [6.522, 4.073, 8.021], [7.016, 1.912, 6.409], [3.622, 9.763, 9.126], [6.17, 6.789, 8.068], [4.813, 1.458, 15.386], [5.922, 2.996, 6.93], [5.887, 7.631, 6.695], [7.855, 1.556, 10.407], [8.675, 8.676, 7.042], [1.782, 8.469, 12.36], [8.685, 10.321, 7.091], [9.402, 2.097, 10.313], [0.257, 4.085, 6.234], [2.465, 3.141, 6.858], [9.249, 6.274, 12.937], [2.119, 8.528, 7.376], [7.323, 1.287, 8.857], [10.026, 3.853, 7.687], [3.101, 0.407, 6.79], [5.366, 3.873, 5.67], [6.458, 3.297, 12.723], [0.922, 7.451, 7.439], [9.638, 0.005, 17.446], [4.973, 2.722, 12.951], [9.201, 5.213, 8.087], [1.754, 7.292, 13.506], [5.305, 5.481, 10.096], [3.167, 1.871, 7.538], [7.318, 8.254, 6.205], [9.768, 2.394, 23.201], [8.414, 9.398, 24.662], [3.163, 5.894, 24.672], [8.413, 5.893, 24.663], [9.781, 5.893, 23.194], [7.112, 4.141, 24.3], [9.781, 9.395, 23.193], [8.135, 7.518, 19.453], [4.476, 4.415, 18.779], [4.257, 9.326, 21.101], [1.866, 7.643, 24.301], [7.118, 7.644, 24.293], [2.036, 5.646, 20.2], [8.355, 0.658, 22.711], [5.964, 2.396, 24.729], [1.024, 4.83, 18.624], [6.744, 8.728, 18.441], [3.105, 4.136, 22.72], [10.342, 6.692, 18.35], [1.859, 0.646, 24.308], [9.545, 4.262, 18.801], [2.92, 0.354, 19.173], [1.017, 3.415, 17.13], [7.117, 3.069, 16.904], [3.408, 4.218, 20.603], [0.711, 2.394, 24.731], [5.634, 4.141, 22.916], [6.136, 3.143, 18.58], [1.5, 1.506, 18.393], [4.529, 5.894, 23.199], [0.385, 4.141, 22.918], [5.973, 5.899, 24.721], [3.902, 9.537, 14.635], [9.616, 2.338, 21.102], [3.118, 7.646, 22.717], [5.633, 0.648, 22.917], [4.517, 2.395, 23.208], [0.691, 9.997, 17.301], [4.636, 0.606, 20.217], [9.673, 5.801, 21.052], [5.974, 9.392, 24.723], [4.713, 4.976, 16.006], [5.644, 7.646, 22.905], [4.578, 7.795, 18.944], [7.112, 0.647, 24.3], [7.314, 2.362, 20.055], [4.528, 9.396, 23.201], [3.261, 7.621, 20.547], [3.155, 2.397, 24.689], [10.042, 7.65, 20.286], [8.356, 4.135, 22.712], [8.585, 4.01, 20.607], [0.722, 5.897, 24.725], [4.37, 5.929, 21.12], [3.162, 9.397, 24.673], [4.459, 2.439, 21.017], [0.385, 0.648, 22.918], [3.104, 0.658, 22.722], [4.42, 6.165, 17.602], [2.349, 5.929, 17.512], [1.86, 4.141, 24.308], [8.405, 2.396, 24.68], [6.521, 6.766, 17.412], [0.396, 7.645, 22.908], [7.364, 2.994, 14.087], [8.368, 7.646, 22.707], [8.512, 0.681, 20.512], [8.327, 5.941, 18.16], [1.464, 8.185, 19.858], [0.721, 9.391, 24.724], [2.542, 1.486, 16.751], [9.567, 9.489, 21.001], [1.212, 9.892, 10.121], [5.701, 7.427, 14.401], [5.236, 6.816, 11.86], [6.779, 5.419, 15.045], [1.038, 7.632, 14.887], [1.904, 3.129, 19.574], [6.693, 10.208, 19.916], [7.143, 4.832, 19.415], [3.215, 3.179, 15.381], [5.128, 1.431, 18.423], [8.624, 9.335, 17.813], [8.747, 5.474, 16.267], [4.061, 10.452, 16.802], [9.12, 0.927, 16.215], [4.489, 0.604, 13.204], [9.548, 3.315, 15.911], [1.295, 7.832, 17.004], [3.367, 7.048, 13.743], [6.153, 9.846, 16.91], [6.957, 1.11, 15.526]]}, "structure_after_r2SCAN": {"cell_angstrom": [10.5, 10.5, 30.0], "elements": "O Si O O O O Si O O O Si O O O Si O O Si O Si O Si O O O Si O Si Si O Si Si O O O O Si O O O O O Si O O O O O Si Si Si Si O O O O O O O O Si O O Si Si Si O O Si O Si O Hf O O O Hf Hf Hf O O O Hf Hf O O O Hf Hf O O Hf O O O O Hf O O Hf Hf Hf O O O O O O Hf O Hf O O O O O Hf O Hf Hf O Hf O Hf O O O O O O Hf O Hf O O O O O Hf Hf O O O O O O La La O O O O La O O O Sm O Sm La Sm O O Sm", "tags": "10101111011001011011101010001011110111000010000100101010010000010110110022222221112212211212111112211222112221112121212121212121221122121211121111111111111111111111", "positions_angstrom": [[10.408, 0.67, 18.645], [9.276, 6.598, 8.986], [0.718, 0.224, 12.542], [2.996, 5.014, 5.269], [7.077, 2.405, 11.369], [7.731, 8.064, 12.243], [10.656, 5.035, 12.687], [10.139, 8.408, 11.581], [1.563, 6.036, 7.0], [8.692, 6.434, 10.477], [0.904, 9.373, 11.648], [9.256, 2.443, 7.554], [2.486, 1.594, 8.994], [5.611, 9.293, 11.66], [8.118, 1.306, 7.443], [8.018, -0.057, 10.975], [4.173, 7.521, 16.252], [5.619, 5.34, 8.54], [3.077, 0.671, 11.411], [2.621, 0.258, 9.89], [10.763, 3.969, 13.838], [3.418, 9.474, 7.523], [2.606, 1.756, 13.691], [8.483, 7.932, 8.468], [7.081, -0.045, 13.427], [4.455, 5.193, 5.972], [5.246, 6.572, 5.61], [1.819, 4.564, 6.337], [4.584, 7.769, 14.687], [4.248, 5.209, 7.63], [1.85, 1.396, 12.354], [0.181, 3.133, 10.377], [1.507, 5.936, 12.508], [10.276, 4.453, 11.212], [0.328, 7.123, 8.933], [6.699, 4.866, 12.603], [7.14, 9.61, 12.063], [1.342, 2.5, 11.306], [0.644, 3.569, 8.841], [4.739, 2.2, 7.686], [10.146, 8.079, 6.559], [4.772, 8.794, 6.948], [9.062, 7.261, 11.817], [6.522, 4.073, 8.021], [7.016, 1.912, 6.409], [3.622, 9.763, 9.126], [6.17, 6.789, 8.068], [5.261, 1.184, 15.328], [5.922, 2.996, 6.93], [5.887, 7.631, 6.695], [7.947, 1.465, 10.381], [8.675, 8.676, 7.042], [2.099, 8.488, 12.301], [8.685, 10.321, 7.091], [9.453, 2.08, 10.287], [0.257, 4.085, 6.234], [2.465, 3.141, 6.858], [9.451, 6.18, 12.965], [2.119, 8.528, 7.376], [7.323, 1.287, 8.857], [10.026, 3.853, 7.687], [3.101, 0.407, 6.79], [5.366, 3.873, 5.67], [6.682, 3.228, 12.763], [0.922, 7.451, 7.439], [10.286, -0.27, 17.261], [5.183, 2.754, 13.137], [9.201, 5.213, 8.087], [2.061, 7.214, 13.338], [5.312, 5.38, 10.083], [3.167, 1.871, 7.538], [7.318, 8.254, 6.205], [10.526, 2.075, 23.038], [9.172, 9.079, 24.498], [3.921, 5.574, 24.508], [9.171, 5.574, 24.5], [10.539, 5.574, 23.031], [7.87, 3.822, 24.137], [10.539, 9.076, 23.029], [8.808, 7.25, 19.322], [5.119, 4.113, 18.599], [4.996, 8.99, 20.956], [2.624, 7.324, 24.138], [7.876, 7.325, 24.129], [2.777, 5.41, 20.028], [9.113, 0.339, 22.548], [6.722, 2.077, 24.566], [1.642, 4.538, 18.529], [7.426, 8.442, 18.273], [3.863, 3.817, 22.557], [10.959, 6.344, 18.282], [2.617, 0.327, 24.145], [10.148, 3.936, 18.654], [3.524, 0.105, 19.177], [1.561, 3.151, 17.036], [7.753, 2.79, 16.907], [4.096, 3.943, 20.45], [1.469, 2.075, 24.567], [6.392, 3.822, 22.753], [6.767, 2.823, 18.56], [2.09, 1.244, 18.38], [5.287, 5.575, 23.035], [1.143, 3.822, 22.755], [6.731, 5.58, 24.558], [4.191, 9.321, 14.554], [10.351, 2.006, 20.938], [3.875, 7.327, 22.554], [6.391, 0.329, 22.753], [5.275, 2.076, 23.044], [1.38, 9.828, 17.151], [5.277, 0.301, 20.128], [10.411, 5.449, 20.89], [6.732, 9.073, 24.559], [5.372, 4.816, 15.823], [6.402, 7.326, 22.741], [5.145, 7.554, 18.741], [7.87, 0.328, 24.137], [7.985, 2.034, 20.005], [5.286, 9.076, 23.037], [3.93, 7.316, 20.394], [3.913, 2.078, 24.526], [10.708, 7.33, 20.179], [9.114, 3.816, 22.549], [9.265, 3.652, 20.472], [1.48, 5.578, 24.562], [5.097, 5.631, 20.952], [3.92, 9.078, 24.509], [5.196, 2.177, 20.849], [1.143, 0.329, 22.754], [3.862, 0.338, 22.559], [5.007, 5.878, 17.451], [2.948, 5.536, 17.32], [2.618, 3.822, 24.144], [9.163, 2.077, 24.517], [7.128, 6.48, 17.317], [1.154, 7.326, 22.745], [7.701, 2.948, 14.028], [9.126, 7.327, 22.544], [9.186, 0.348, 20.383], [8.916, 5.623, 18.094], [2.115, 7.896, 19.706], [1.479, 9.072, 24.561], [3.224, 1.364, 16.855], [10.287, 9.188, 20.862], [1.248, 9.921, 10.152], [6.039, 7.288, 14.245], [5.522, 6.734, 11.794], [7.426, 5.431, 14.868], [1.354, 7.459, 14.736], [2.52, 2.887, 19.512], [7.405, 9.876, 19.76], [7.768, 4.517, 19.374], [3.808, 3.035, 15.369], [5.816, 1.076, 18.339], [9.329, 8.97, 17.54], [9.334, 5.24, 16.192], [4.552, 10.1, 16.812], [9.742, 0.661, 16.058], [4.746, 0.492, 13.139], [10.11, 3.069, 15.854], [1.799, 7.552, 16.884], [3.665, 6.893, 13.585], [6.744, 9.52, 16.767], [7.454, 0.888, 15.467]]}, "notes_on_the_results": {"known_limit": "Where our DFT code holds a lanthanide's 4f shell in the core, it uses pslibrary's PAW files with an added f projector. That projector was set by agreement with VASP, so a repeat in VASP isn't wholly independent. "}, "run_times": ["melt and quench of 2 cells with the learned potential PET-MAD, 64 runs (164 atoms): 2,513 to 6,662 s each on 4 vCPUs (AMD EPYC, Intel Xeon).", "r²SCAN relaxation in our DFT code, 128 runs (164 atoms): 166 to 1,082 s each on 16 vCPUs (AMD EPYC, Intel Xeon).", "HSE06 single point in our DFT code, 4 runs (164 atoms): 564 to 1,004 s each on 16 vCPUs (AMD EPYC, Intel Xeon)."]}